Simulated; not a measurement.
{"formula": "La4N2Te3", "space_group": "Pnma", "property": "orbital make-up of the electronic states", "method": {"name": "r²SCAN+rVV10, with Löwdin's projections of the states", "program": "our DFT code", "known_error": "In our tests on 61 crystals, our DFT code and VASP agreed within 0.05 eV on a centre and 1 point on a share nine times in ten, but another choice of orbitals often changes a share by 10 to 60% of itself, and typically moves a centre by 0.1 eV, or by 0.3 for an early metal's d and 0.7 for a metal's p."}, "notes": ["Our DFT code projects the states on free atoms' orbitals, made orthogonal by Löwdin's method, and our own script averages over energy, so counts and shares are approximate.", "A shell's centre is the mean energy of the middle 80% of its filled states, over all its element's atoms, and its marks are the means around their 10% and 90% points. Its count includes its share of the bonds, so a formally empty shell has one too.", "What a shell has below the lowest energy that is counted, as in the 2s bands of N, O and F, is left out, so its count can be short.", "Energies are from the valence-band top, and states are counted down to −12 eV, or −17 for Te 5s. A shell may have gaps between its marks, so its centre is a mean and needn't be a level. Weight in a distant band can pull a mark far out, and the centre too.", "The shares of the highest filled and the lowest empty state are means over any states that are degenerate with them. Those within 0.3 eV can differ, since a flatter band nearby can outweigh that state.", "The rest of the states lies in shells that aren't named, such as most elements' outer s, or in no orbital, as between the atoms. Most metals' empty p shells aren't projected on, so their neighbours' counts and shares take in part of that weight.", "The d shell of La is wide enough to take in part of the neighbours' states, so its weight in the filled states can be too high.", "The f shell of La is empty in the free atom, so its count is mixed in from other states, and its weight in the filled states depends much on the projection.", "r²SCAN puts the empty f levels of La too low, so their share of the lowest empty states can be too high.", "These states are calculated without spin–orbit coupling, which would split Te 5p.", "The remaining notes are on the crystal's structure and ground state.", "Without spin–orbit coupling, a narrow gap in r²SCAN+rVV10 of a compound of Sb, Te, Hg or Tl can be too wide as well as too narrow."], "caution": "The crystal's structure or ground state is in some doubt; see the notes after the results.", "structure": {"cell": {"a": 7.476, "b": 11.813, "c": 11.641}, "sites": [["La", "4c", 0.0885, 0.25, 0.1589], ["La", "4c", 0.2217, 0.25, 0.5297], ["La", "8d", 0.1479, 0.0508, 0.8906], ["N", "8d", 0.0553, 0.6218, 0.9664], ["Te", "4c", 0.4185, 0.25, 0.7701], ["Te", "8d", 0.0684, 0.5769, 0.6359]], "relaxed_in": "r²SCAN+rVV10", "starting_structure": "a calculated one from the Materials Project"}, "values": {"filled_shells": {"La 5d": {"electrons_per_atom": 1.7, "centre_eV": -2.73, "lower_mark_eV": -8.1, "upper_mark_eV": -1.5}, "La 4f": {"electrons_per_atom": 0.2, "centre_eV": -1.81, "lower_mark_eV": -4.5, "upper_mark_eV": -0.8}, "N 2p": {"electrons_per_atom": 3.8, "centre_eV": -2.15, "lower_mark_eV": -3.0, "upper_mark_eV": -1.3}, "Te 5s": {"electrons_per_atom": 1.7, "centre_eV": -10.58, "lower_mark_eV": -11.0, "upper_mark_eV": -10.2}, "Te 5p": {"electrons_per_atom": 4.6, "centre_eV": -2.22, "lower_mark_eV": -3.4, "upper_mark_eV": -1.0}}, "shares_within_0.3_eV_of_the_valence_band_top_percent": {"Te 5p": 74, "La 5d": 10, "La 4f": 7, "N 2p": 6, "the rest": 3}, "shares_within_0.3_eV_of_the_conduction_band_bottom_percent": {"La 5d": 71, "La 4f": 10, "Te 5p": 5, "N 2p": 3, "Te 5s": 1, "the rest": 11}, "shares_of_the_highest_filled_state_percent": {"Te 5p": 74, "La 5d": 8, "La 4f": 8, "N 2p": 7, "the rest": 3}, "shares_of_the_lowest_empty_state_percent": {"La 5d": 75, "La 4f": 8, "N 2p": 3, "Te 5p": 3, "Te 5s": 1, "the rest": 10}}, "ground_state": {"method": "r²SCAN+rVV10", "program": "our DFT code", "energy_above_hull_meV_per_atom": 0, "magnetic_order": "none"}, "notes_on_the_results": {"notes": ["The remaining notes are on the crystal's structure and ground state.", "Learned potentials relaxed some other structures of this formula and put them higher, and DFT didn't calculate them, so one may still be lower."]}, "run_times": {"this_property": ["Our DFT code, r²SCAN+rVV10 single point with density of states (36 atoms, 36 k-points, 200-point k-mesh for the density of states): 3.1 min on 16 vCPUs (AMD EPYC)."]}}